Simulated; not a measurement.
{"formula": "BiTa3O9", "space_group": "P2_1/m", "property": "vacancy", "of": {"defect": "O vacancy", "site": ["O", "4f", 0.2664, 0.537, 0.4681], "charge": 0}, "method": {"name": "r²SCAN supercell, relaxed in a fixed cell", "program": "dft", "known_error": "In 25 pure metals the vacancy's energy was 0.3 eV from the measured one on average and up to 1.1 eV off, and O's in twelve oxides 0.8 eV and up to 1.9; no alloy or metallic compound was checked, and of magnetic compounds only two oxides, whose O vacancies were 0.3 and 0.9 eV too high."}, "notes": ["It is in a supercell of 104 atoms that repeats every 11.2 Å.", "In the compound the chemical potential of O is at most its element's, and wherever it is lower, the vacancy costs less by as much.", "Only the neutral defect was calculated, though in a crystal with a gap a charged one may cost less.", "An element's sites are numbered in the order in which the structure lists them.", "The values leave out spin–orbit coupling.", "The remaining notes are on the crystal's structure and ground state.", "With spin–orbit coupling a gap in r²SCAN is usually too narrow, so it needn't be nearer the real one than the gap without."], "structure": {"cell": {"a": 5.393, "b": 7.545, "c": 8.25, "beta": 92.55}, "sites": [["Bi", "2e", 0.0409, 0.25, 0.438], ["Ta", "2a", 0, 0, 0], ["Ta", "4f", 0.4729, 0.0062, 0.6995], ["O", "2e", 0.087, 0.25, 0.9838], ["O", "2e", 0.3518, 0.25, 0.6601], ["O", "2e", 0.435, 0.25, 0.3122], ["O", "4f", 0.1573, 0.5563, 0.789], ["O", "4f", 0.2664, 0.537, 0.4681], ["O", "4f", 0.3176, 0.55, 0.1228]], "relaxed_in": "r²SCAN", "starting_structure": "a calculated one from the Alexandria database"}, "values": {"formation_energy_with_its_atom_put_in_its_element_eV": 4.99, "the_same_with_no_atom_moved_eV": 5.71, "element_as": "O₂ molecules", "change_of_net_moment_muB": 0.0}, "ground_state": {"method": "r²SCAN", "program": "dft", "energy_above_hull_meV_per_atom": 11, "magnetic_order": "none"}, "notes_on_the_results": {"notes": ["Of the sites that DFT relaxed, the cheapest is O5.", "Relaxing moves the nearest atoms: 2 Ta by 0.13 Å outwards on average. The only distance that shortens by 0.4 Å or more, to under 3.6 Å, is Bi–Bi, from 3.94 to 3.41 Å.", "The crystal's gap in r²SCAN is 3.42 eV, and the vacancy leaves 2.0 electrons in it, about 1.5 eV above the valence band.", "The vacancy is set against the supercell relaxed without it, which lies 0.04 eV under the undistorted crystal. A learned potential (PET-OMat) gave DFT its first guesses, and looked for other minima only at other sites. From the undistorted crystal, DFT reached the same energy. Also relaxed: O1, 1.14 eV higher (its largest move is Ta's 0.30 Å and its highest filled level lies about 3.6 eV above the valence band). Further sites were relaxed only with that potential, which can't rule out O4, O6, O3 and O2.", "The remaining notes are on the crystal's structure and ground state.", "Without spin–orbit coupling, a wide gap in r²SCAN of an oxide of Bi is typically within about 10% of the measured edge of absorption."]}, "run_times": {"this_property": ["The learned potential PET-OMat, relaxations of a supercell with a vacancy (103 atoms, 6 defect positions): 80 s on 16 vCPUs (Intel Xeon).", "r²SCAN relaxation in a fixed cell, 5 runs (9 k-points): from 61 s (103 atoms, 7 steps) to 3.4 min (103 atoms, 21 steps) on 16 vCPUs (AMD EPYC), summing to 9.2 min.", "r²SCAN single point, 10 runs: from 39 s (103 atoms, 9 k-points) to 89 s (103 atoms, 9 k-points, spin-polarised) on 16 vCPUs (AMD EPYC), summing to 11 min.", "r²SCAN single point, 2 runs (26 atoms): 15 s (36 k-points) and 19 s (48 k-points) on 4 vCPUs (AMD EPYC).", "Together these used 5.7 vCPU-hours.", "Its runs, timed or not, include those on the perfect crystal, but not any shared ones behind its element's energy."]}}